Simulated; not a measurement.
{"formula": "Mg2Ge", "space_group": "Fm-3m", "property": "point defect", "of": {"defect": "Cu on Mg's site"}, "method": {"name": "r²SCAN supercell at one k-point, searched from several starting structures in PBEsol, corrected for its size, and set against HSE06's band edges", "program": "VASP 6.6.1, with our DFT code for the band edges and the permittivity, and pydefect 0.10.1 for the correction", "known_error": "Twenty-four acceptors' levels were 0.26 eV from measured ones on average, and mostly too deep; formation energies were 0.5 eV off for Schottky and Frenkel pairs, nearly all in halides, and a like calculation of neutral oxygen vacancies was 0.8 eV off."}, "notes": ["Aligned by the mean electrostatic potential, HSE06's valence-band top lies 0.14 eV below r²SCAN's, and its conduction-band bottom 0.05 eV below r²SCAN's, whose gap is 0.42 eV with the supercell's settings. Unless it is said below, a deep level stays put while those edges move, so its depth changes by that edge's shift.", "Where Cu has a partly filled d or f shell, its levels are less sure, since r²SCAN misplaces such a shell.", "Only the nearest neighbours are listed, so longer bonds may be left out."], "caution": "Some of these results are doubtful; see the notes after them.", "structure": {"cell": {"a": 6.367}, "sites": [["Mg", "8c", 0.25, 0.25, 0.25], ["Ge", "4a", 0, 0, 0]], "relaxed_in": "r²SCAN", "starting_structure": "a measured one from the Crystallography Open Database"}, "values": {"host_band_gap_eV": 0.51, "stable_charges": [0, -1], "transition_levels": [{"charges": "0/-1", "above_valence_band_eV": 0.02, "below_conduction_band_eV": 0.49, "kind": "shallow acceptor"}], "formation_energy_with_fermi_level_at_valence_band_top_eV": {"0": 1.12, "-1": 1.14}, "formation_energy_with_fermi_level_in_mid_gap_eV": 0.88, "growth_for_these_energies": {"favours_the_defect": "most", "chemical_potentials_from_elements_at_0_K_eV": {"Cu": -0.07, "Mg": -0.53}, "in_equilibrium_with": ["elemental Ge", "solid Mg₂Cu₃Ge from the Materials Project"]}}, "ground_state": {"method": "r²SCAN", "program": "our DFT code", "energy_above_hull_meV_per_atom": 0, "magnetic_order": "none"}, "notes_on_the_results": {"notes": ["Charges from +1 to −3 were calculated, in a supercell of 48 atoms whose images lie 11.0 Å apart. There, at one mean-value k-point, away from Γ, VASP relaxed 14 defect structures with PBEsol, and then, with r²SCAN, the best at each charge that the defect held. A relaxation stops, often at its first step in the second functional, once it is predicted to gain under 4 meV more in the first or 8 meV in the second, and that gain is counted. One that runs out of steps may have up to 50 meV left. The size correction (after Kumagai and Oba) uses a static permittivity of 19.6.", "The level (0/−1) is shallow: no deeper state of its hole was found by a search that began in PBEsol, and a hydrogen-like model with a calculated band mass of 0.61 free-electron masses binds it by roughly 0.022 eV.", "At a charge of −1, it has 4 Ge at 2.70 to 2.75 Å and 6 Mg at 3.06 to 3.09 Å, where Mg had 4 Ge at 2.76 Å and 6 Mg at 3.18 Å.", "With the Fermi level at the valence-band top, the formation energy is 1.74 eV at a charge of +1. By these runs that charge is never stable, and in a larger cell the defect may not keep it.", "The remaining notes are on the crystal's structure and ground state.", "In r²SCAN, a gap as narrow as this crystal's is often half the real one, or less."]}, "run_times": {"this_property": ["Our DFT code, r²SCAN single point (3 atoms, 5×5×5 k-mesh): 3 s on 4 vCPUs (Intel Xeon).", "Our DFT code, HSE06 single point with band energies (3 atoms, 6×6×6 k-mesh, bands at 1 k-point): 9 s on 16 vCPUs (Intel Xeon).", "Our DFT code, r²SCAN single point with band energies (3 atoms, 7×7×7 k-mesh, bands at 4 k-points): 4 s on 4 vCPUs (Intel Xeon).", "Our DFT code, r²SCAN DFPT Γ-point phonons, permittivity and Born charges with their ground state (3 atoms, 6×6×6 k-mesh, 9×9×9 k-mesh for the density and further k-points of its own for the field's response): 27 s on 4 vCPUs (Intel Xeon).", "pydefect, finite-size charge corrections, 14 runs: 2 s each on 4 vCPUs (AMD EPYC), summing to 28 s.", "Its runs, timed or not, include those on the perfect crystal, and any on an element, but not those behind its hull of competing phases."]}}